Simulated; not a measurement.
{"formula": "Cs2TcIBr5", "space_group": "I4mm", "property": "altermagnetism and spin splitting", "method": {"name": "r²SCAN+rVV10", "program": "dft", "known_error": "Its classing of a given order agreed with a second analysis for all 137 antiferromagnets in our tests, so it is as sure as the calculated order and structure."}, "notes": ["In the calculated order, spins are opposed in all of the Tc–Tc pairs at 7.60 Å and in none at 7.68 Å. The real crystal's pattern can be another.", "The values leave out spin–orbit coupling.", "The remaining notes are on the crystal's structure and ground state.", "Without a U, the gap in r²SCAN+rVV10 of a compound with moments on an open d shell can be several times too narrow.", "With spin–orbit coupling a gap in r²SCAN+rVV10 is usually too narrow, so it needn't be nearer the real one than the gap without.", "r²SCAN+rVV10 can choose the wrong magnetic order, or give one to a crystal that really has none."], "structure": {"cell": {"a": 7.685, "c": 10.621}, "sites": [["Cs", "4b", 0, 0.5, 0], ["Tc", "2a", 0, 0, 0.2507], ["I", "2a", 0, 0, -0.0058], ["Br", "2a", 0, 0, 0.4899], ["Br", "8c", 0.2325, 0.2325, 0.2495]], "relaxed_in": "r²SCAN+rVV10", "starting_structure": "a calculated one from the Alexandria database"}, "values": {"is_altermagnet": false, "largest_spin_moment_within_a_sphere_μB": 2.22}, "ground_state": {"method": "r²SCAN+rVV10", "program": "dft", "energy_above_hull_meV_per_atom": 6, "magnetic_order": "antiferromagnetic"}, "notes_on_the_results": {"notes": ["It isn't an altermagnet, since a translation takes one spin's atoms to the other's, which makes the two spins' bands the same at every k-point. None of the orders that were searched is one."]}}